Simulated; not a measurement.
{"material": "amorphous SiO₂/largely crystalline HfO₂ with an oxide layer of Po, at 10.9×10¹⁴ cations/cm²", "family": "thinner and thicker dipole layers between amorphous silica and largely crystalline hafnia", "design": {"dopant": "Po", "codopant": null, "share": 50, "cations": 12}, "added_cations_1e14_per_cm2": {"Po": 10.88}, "method": "Learned potentials made this structure. NEP89 quenched the two films, and PET-MAD relaxed them, and then, with every mass set to 25 u, melted the middle of the stack at 5000 K, held it at 3200 K for 4.5 ps, cooled it to 1400 K in 9 ps and then to 100 K, and relaxed it. r²SCAN at 500 eV (PAW, Γ point, dipole correction) then relaxed it for up to 12 steps, towards 0.12 eV/Å. Atoms tagged 0 stayed where the potentials put them, and those tagged 2 moved as one body. The undoped stacks' and crystalline oxides' values were calculated beforehand in the DFT code, with the same PAW files. A threshold shift is the vacuum step of a blank, which is the same stack with a layer of HfO₂, less this stack's. The blank's layer has as many cations as this one. What HSE06 adds to the blank is taken from a blank with eight. No cell was tested for whether bonds still join the silica to the hafnia.", "check_against_measurements": "At this dose the method failed its check. With La, Al and Y, mean shifts from the blank were 0.37 V off, where predicting no shift gives 0.29, though the three came out in the measured order. From the stack with no layer, which wasn't the check's zero, they were 0.20 V off. The measured values were interpolated or scaled from other doses, and the other elements and quantities are unchecked at this one. No measured shift was compared for Po.", "limits": "There is no silicon channel, gate metal or fixed charge, and the layer was put at the interface by hand. The potentials have no explicit long-range electrostatics. PET-MAD's energies favour large dipoles more than r²SCAN's do, so it probably exaggerates differences between layers. The slab's free faces can set its gap. The melt's height is fixed by an assumed volume for each oxide, which the added thickness mostly repeats.", "note": "This is one small glass. Its step scatters from glass to glass by 0.6 to 1.2 V, depending on the layer, so only the mean of many is a prediction. A state's shares are as the DFT code divides it among the atoms, and another division would give other shares.", "zero_of_the_shifts": "The blank only adds HfO₂ to HfO₂, which should shift nothing, yet its vacuum step lies 0.41 ± 0.05 V from that of the stack with no layer, for an unknown cause. So the zero of these shifts is unsure by about that much, and those from the blank were mostly more negative than the measured ones.", "threshold_shift_of_all_cells_V": {"mean": -0.994, "standard_error": 0.062, "cells": 125, "mean_from_the_stack_with_no_layer": -0.578}, "r2SCAN": {"vacuum_step_hafnia_less_silica_eV": 0.342, "slab_gap_eV": 1.177, "highest_filled_state_shares": {"Si": 0.0, "O": 0.96, "Hf": 0.04, "Po": 0.0}, "lowest_empty_state_shares": {"Si": 0.02, "O": 0.48, "Hf": 0.0, "Po": 0.5}, "threshold_shift_V": -1.846, "largest_force_left_eV_per_angstrom": 1.241, "dopants": {"Po": {"effective_coordination_number": 3.93, "oxygen_bond_angstrom": 2.105, "share_of_its_oxygens_on_Si": 0.28, "share_of_its_oxygens_on_Hf": 0.53}}, "Si_O_Si_bridges": 43, "oxygens_on_one_Si": 10, "O_O_bonds": 0}, "structure_from_the_learned_potentials": {"cell_angstrom": [10.5, 10.5, 31.0], "elements": "Si O O Si O O Si O O O O O O O O O O O Si Si O Si O O O O Si Si O O Si O O Si Si O Si O Si Si O O O O Si Si O O O O O O O Si Si O O O Si Si Si O O Si O O O Si O O O Si O O O O Hf O O O O Hf O O O O Hf O O O O O O Hf O Hf O O Hf O O O O Hf Hf Hf Hf Hf O Hf Hf Hf Hf O Hf Hf Hf O Hf O O O O Hf O Hf O O O O O O O O O O Hf O O Hf O Hf O O O Po O O Po O O Po Po O O Po Po Po O O Po O O Po Po Po O O O O O O O O Po O O O O O", "tags": "001001101000110110010000100110111011001001111000011011011100100101110101111211211112112222121222212212221121211121221122111221112212122211222112111111111111111111111111111111111111", "positions_angstrom": [[9.808, 4.388, 6.029], [6.827, 3.411, 7.823], [0.754, 3.852, 12.092], [0.954, 9.727, 6.476], [6.502, 7.398, 5.48], [4.823, 6.798, 9.994], [2.962, 4.478, 9.216], [2.878, 5.903, 8.385], [8.384, 7.672, 9.83], [0.759, 0.532, 5.491], [5.803, 4.938, 6.032], [9.678, 7.114, 7.484], [8.728, 4.863, 11.874], [3.065, 8.442, 9.093], [9.866, 4.404, 7.644], [3.036, 7.184, 12.036], [9.308, 9.419, 11.558], [4.779, 7.23, 7.318], [6.358, 0.833, 6.464], [10.293, 0.01, 10.85], [8.28, 4.0, 5.635], [10.03, 7.358, 5.921], [0.396, 3.266, 5.536], [7.738, 0.859, 7.363], [6.678, 3.902, 10.303], [0.888, 8.255, 5.795], [6.811, 3.658, 6.226], [7.937, 8.716, 10.997], [0.809, 5.48, 15.332], [4.859, 0.7, 7.18], [10.441, 4.161, 9.126], [10.489, 2.953, 17.32], [2.809, 1.209, 17.498], [3.263, 0.778, 7.615], [5.827, 3.134, 9.131], [3.332, 4.835, 10.796], [3.914, 7.117, 8.661], [10.159, 9.804, 7.498], [5.611, 0.27, 10.767], [6.037, 6.415, 6.676], [4.265, 3.652, 8.642], [5.253, 8.026, 16.789], [5.669, 1.577, 9.763], [1.536, 3.699, 9.067], [4.103, 6.182, 11.321], [0.844, 1.93, 6.341], [7.196, 6.24, 7.834], [6.655, 10.052, 5.483], [10.175, 5.834, 5.354], [1.968, 1.848, 13.454], [0.08, 5.494, 10.106], [2.39, 1.992, 6.904], [0.294, 6.333, 12.708], [2.828, 9.805, 9.938], [7.415, 8.677, 5.878], [6.794, 9.699, 10.377], [0.062, 1.21, 11.898], [2.985, 0.748, 9.184], [9.21, 0.554, 8.01], [8.287, 7.394, 8.253], [5.205, 0.919, 13.759], [6.299, 2.237, 5.62], [8.869, 8.301, 5.233], [10.316, 5.146, 11.669], [10.222, 1.77, 7.541], [9.31, 3.281, 9.926], [7.416, 7.871, 12.3], [8.1, 3.527, 11.073], [7.6, 8.695, 7.52], [9.352, 0.464, 9.61], [2.43, 9.941, 7.144], [0.554, 2.439, 12.891], [7.39, 6.209, 20.203], [4.579, 4.359, 20.178], [4.378, 6.741, 19.331], [6.308, 9.047, 25.755], [0.772, 8.421, 16.499], [7.044, 8.295, 18.9], [2.809, 9.05, 25.757], [8.725, 1.226, 16.288], [9.814, 5.058, 22.073], [2.444, 7.913, 19.361], [1.269, 6.669, 20.676], [4.554, 6.645, 23.753], [1.095, 6.902, 17.869], [4.639, 2.343, 16.125], [4.552, 2.647, 25.329], [9.806, 6.608, 25.714], [1.056, 9.369, 23.944], [2.806, 3.795, 25.767], [9.441, 7.851, 21.719], [6.303, 1.354, 25.7], [4.098, 9.42, 19.298], [2.806, 10.484, 24.224], [1.048, 1.399, 23.744], [6.308, 10.485, 24.227], [4.552, 1.394, 23.744], [1.226, 4.376, 19.377], [9.807, 10.489, 24.23], [9.808, 9.052, 25.762], [8.73, 4.141, 19.376], [4.557, 9.367, 23.938], [8.056, 1.398, 23.748], [4.558, 7.901, 25.334], [1.018, 1.281, 21.466], [0.885, 4.898, 17.56], [1.053, 2.647, 25.334], [0.827, 1.081, 17.66], [6.301, 3.796, 25.757], [0.797, 8.265, 21.848], [7.663, 8.066, 20.912], [8.044, 4.522, 21.196], [8.059, 7.901, 25.335], [6.216, 5.193, 22.17], [6.304, 5.235, 24.233], [2.805, 5.236, 24.24], [4.499, 9.828, 21.307], [6.072, 0.54, 18.114], [1.057, 7.903, 25.339], [9.804, 1.356, 25.705], [9.232, 5.232, 16.914], [2.711, 0.018, 22.133], [3.979, 10.384, 14.184], [9.806, 5.238, 24.24], [8.059, 6.647, 23.752], [1.187, 4.694, 21.292], [9.987, 10.463, 22.15], [2.256, 2.898, 21.592], [8.057, 4.121, 23.947], [8.06, 9.37, 23.942], [3.297, 8.036, 21.362], [2.806, 6.608, 25.71], [8.595, 1.499, 18.965], [2.802, 1.354, 25.695], [1.055, 4.122, 23.952], [6.309, 6.605, 25.705], [8.211, 1.138, 21.496], [6.328, 0.107, 22.111], [4.551, 4.118, 23.942], [8.054, 2.649, 25.334], [9.803, 3.798, 25.766], [4.616, 6.339, 21.453], [2.951, 5.353, 22.163], [1.052, 6.65, 23.756], [7.427, 3.302, 14.93], [4.632, 2.864, 21.562], [9.596, 7.696, 15.529], [1.967, 7.972, 14.631], [4.044, 3.098, 17.984], [5.789, 8.084, 21.59], [1.167, 10.336, 15.467], [5.435, 3.863, 15.047], [9.219, 5.815, 14.976], [1.208, 9.202, 20.185], [6.984, 2.753, 21.252], [4.346, 9.985, 17.319], [2.089, 6.169, 13.772], [6.05, 6.668, 18.135], [2.719, 4.288, 16.998], [4.87, 2.483, 13.56], [5.917, 7.548, 13.631], [5.851, 0.492, 12.333], [10.393, 9.785, 17.608], [8.417, 3.128, 17.654], [2.019, 10.254, 13.676], [8.276, 1.478, 14.267], [4.449, 1.268, 20.385], [10.032, 2.724, 14.098], [2.55, 8.82, 17.451], [7.936, 2.332, 12.086], [5.593, 4.42, 17.206], [8.132, 9.981, 20.207], [6.349, 0.557, 14.831], [0.958, 1.296, 19.522], [7.939, 10.212, 18.109], [4.155, 9.963, 10.882], [1.293, 9.849, 10.555], [5.226, 5.912, 12.515], [6.874, 6.323, 14.817], [9.773, 2.435, 21.498]]}, "structure_after_r2SCAN": {"cell_angstrom": [10.5, 10.5, 31.0], "elements": "Si O O Si O O Si O O O O O O O O O O O Si Si O Si O O O O Si Si O O Si O O Si Si O Si O Si Si O O O O Si Si O O O O O O O Si Si O O O Si Si Si O O Si O O O Si O O O Si O O O O Hf O O O O Hf O O O O Hf O O O O O O Hf O Hf O O Hf O O O O Hf Hf Hf Hf Hf O Hf Hf Hf Hf O Hf Hf Hf O Hf O O O O Hf O Hf O O O O O O O O O O Hf O O Hf O Hf O O O Po O O Po O O Po Po O O Po Po Po O O Po O O Po Po Po O O O O O O O O Po O O O O O", "tags": "001001101000110110010000100110111011001001111000011011011100100101110101111211211112112222121222212212221121211121221122111221112212122211222112111111111111111111111111111111111111", "positions_angstrom": [[9.808, 4.388, 6.029], [6.827, 3.411, 7.823], [0.716, 3.982, 11.967], [0.954, 9.727, 6.476], [6.502, 7.398, 5.48], [4.815, 6.822, 9.998], [2.972, 4.49, 9.232], [2.878, 5.903, 8.385], [8.417, 7.687, 9.825], [0.759, 0.532, 5.491], [5.803, 4.938, 6.032], [9.678, 7.114, 7.484], [8.689, 4.963, 11.756], [3.068, 8.456, 9.06], [9.866, 4.404, 7.644], [2.811, 7.274, 11.778], [9.286, 9.458, 11.56], [4.779, 7.23, 7.318], [6.358, 0.833, 6.464], [10.27, 0.024, 10.837], [8.28, 4.0, 5.635], [10.03, 7.358, 5.921], [0.396, 3.266, 5.536], [7.738, 0.859, 7.363], [6.647, 3.937, 10.274], [0.888, 8.255, 5.795], [6.811, 3.658, 6.226], [7.91, 8.697, 11.024], [0.643, 5.771, 15.091], [4.859, 0.7, 7.18], [10.461, 4.175, 9.103], [10.409, 3.278, 17.02], [2.638, 1.305, 17.074], [3.263, 0.778, 7.615], [5.815, 3.132, 9.122], [3.329, 4.872, 10.801], [3.914, 7.117, 8.661], [10.159, 9.804, 7.498], [5.643, 0.237, 10.721], [6.037, 6.415, 6.676], [4.265, 3.652, 8.642], [5.158, 8.097, 16.039], [5.676, 1.577, 9.747], [1.546, 3.699, 9.078], [4.016, 6.289, 11.323], [0.844, 1.93, 6.341], [7.196, 6.24, 7.834], [6.655, 10.052, 5.483], [10.175, 5.834, 5.354], [2.027, 2.034, 13.248], [0.056, 5.563, 9.98], [2.39, 1.992, 6.904], [0.212, 6.496, 12.521], [2.825, 9.793, 9.933], [7.415, 8.677, 5.878], [6.815, 9.688, 10.291], [0.077, 1.25, 11.862], [2.984, 0.741, 9.179], [9.21, 0.554, 8.01], [8.287, 7.394, 8.253], [5.264, 0.974, 13.659], [6.299, 2.237, 5.62], [8.869, 8.301, 5.233], [10.272, 5.277, 11.548], [10.222, 1.77, 7.541], [9.317, 3.309, 9.897], [7.327, 7.92, 12.297], [8.091, 3.603, 11.0], [7.6, 8.695, 7.52], [9.348, 0.503, 9.603], [2.43, 9.941, 7.144], [0.574, 2.566, 12.763], [7.15, 6.365, 19.532], [4.506, 4.472, 19.697], [4.261, 6.94, 18.824], [6.238, 9.269, 25.285], [0.591, 8.622, 16.189], [6.826, 8.548, 18.314], [2.74, 9.272, 25.287], [8.849, 1.498, 16.153], [9.77, 5.252, 21.642], [2.336, 8.139, 18.996], [1.161, 6.854, 20.27], [4.484, 6.866, 23.282], [0.918, 7.154, 17.566], [4.502, 2.52, 15.893], [4.483, 2.869, 24.859], [9.736, 6.83, 25.244], [0.986, 9.591, 23.473], [2.736, 4.017, 25.296], [9.251, 7.926, 21.11], [6.234, 1.576, 25.229], [3.985, 9.644, 18.922], [2.737, 10.706, 23.753], [0.978, 1.621, 23.274], [6.238, 10.707, 23.756], [4.482, 1.616, 23.273], [1.532, 4.587, 18.91], [9.738, 10.71, 23.759], [9.738, 9.274, 25.291], [9.014, 4.491, 19.117], [4.487, 9.589, 23.468], [7.987, 1.62, 23.277], [4.488, 8.123, 24.863], [0.954, 1.35, 20.97], [0.794, 5.169, 17.194], [0.984, 2.868, 24.864], [0.612, 1.292, 17.161], [6.231, 4.017, 25.286], [0.563, 8.433, 21.448], [7.503, 8.249, 20.318], [7.955, 4.829, 20.838], [7.989, 8.123, 24.864], [6.151, 5.49, 21.694], [6.234, 5.457, 23.762], [2.735, 5.458, 23.769], [4.436, 10.073, 20.905], [5.948, 0.879, 17.767], [0.987, 8.125, 24.868], [9.734, 1.578, 25.234], [9.031, 5.517, 16.632], [2.672, 0.239, 21.684], [3.964, 10.532, 14.094], [9.736, 5.46, 23.77], [7.99, 6.869, 23.281], [1.119, 4.867, 20.831], [9.948, 10.537, 21.668], [2.22, 3.033, 21.118], [7.987, 4.343, 23.476], [7.99, 9.592, 23.471], [3.236, 8.219, 20.932], [2.737, 6.83, 25.24], [8.436, 1.749, 18.755], [2.732, 1.575, 25.224], [0.986, 4.344, 23.481], [6.24, 6.827, 25.234], [8.156, 1.388, 21.028], [6.244, 0.379, 21.638], [4.482, 4.34, 23.471], [7.984, 2.871, 24.863], [9.734, 4.02, 25.296], [4.516, 6.581, 21.01], [2.893, 5.489, 21.67], [0.982, 6.871, 23.286], [7.356, 3.441, 14.78], [4.416, 3.044, 21.194], [9.406, 7.985, 15.183], [1.85, 8.21, 14.344], [3.793, 3.524, 17.736], [5.718, 8.304, 21.12], [0.983, 10.556, 15.11], [5.348, 3.942, 14.817], [9.028, 6.086, 14.691], [1.131, 9.429, 19.844], [7.063, 3.061, 20.793], [4.123, 10.386, 17.022], [2.0, 6.377, 13.595], [5.943, 6.818, 17.7], [2.658, 4.694, 16.496], [5.002, 2.526, 13.319], [5.81, 7.84, 13.818], [5.922, 0.42, 12.284], [10.251, 9.968, 17.304], [8.415, 3.495, 17.527], [2.046, 10.422, 13.445], [8.294, 1.674, 14.156], [4.354, 1.494, 19.962], [10.067, 2.84, 13.976], [2.457, 9.002, 17.046], [7.948, 2.423, 12.034], [5.461, 4.587, 17.008], [7.992, 10.144, 19.791], [6.388, 0.62, 14.755], [0.819, 1.513, 19.015], [7.761, 10.556, 17.727], [4.156, 9.971, 10.873], [1.28, 9.874, 10.533], [4.902, 6.136, 12.686], [6.804, 6.426, 14.734], [9.83, 2.557, 21.106]]}, "run_times": ["melt and quench of 2 cells with the learned potential PET-MAD, 64 runs (180 atoms): 2,282 to 5,614 s each on 4 vCPUs (AMD EPYC, Intel Xeon).", "r²SCAN relaxation, 125 runs (180 atoms): 620 to 2,383 s each on 16 vCPUs (AMD EPYC, Intel Xeon).", "HSE06 single point, 4 runs (180 atoms): 995 to 1,113 s each on 16 vCPUs (AMD EPYC)."]}